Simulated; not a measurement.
{"formula": "Rb2NaBiF6", "space_group": "Fm-3m", "property": "Seebeck coefficient against doping and temperature", "of": {"carriers": "electrons"}, "method": {"name": "Boltzmann equation at a constant relaxation time, on HSE06's bands with spin–orbit coupling, as our own script fitted them to its levels and r²SCAN's", "program": "The DFT code and BoltzTraP2 26.3.1", "known_error": "In our only tests with gaps over 1 eV in r²SCAN, on three oxides and TiCoSb, whose gaps reach 2.2 eV, it fell short of all 14 measured coefficients, typically by a third."}, "notes": ["BoltzTraP2 interpolated the bands from 54 k-points that symmetry leaves distinct, and misses further points near the edges by about 1 meV.", "Each mass is that of one parabolic band with as many electrons and the same conductivity or Seebeck coefficient.", "While one sign of carrier conducts, the coefficient depends on how the relaxation time changes with energy, and not on its length. The second set of values has scattering in proportion to the density of states, which in doped crystals missed measurements by more, nearly always falling short, and sometimes had the wrong sign.", "The highest power factor is sought among the dopings of 10¹⁷ to 10²¹ per cm³ that give the coefficient the carriers' own sign, and leave the Fermi level within 0.5 eV of the gap.", "Doping only moves the Fermi level in the static crystal's bands, which is crude at 10²¹ per cm³. Phonon drag and polarons are left out, and whether the crystal can be so doped or so heated isn't calculated.", "The remaining notes are on the crystal's structure and ground state.", "Without spin–orbit coupling, the gap in r²SCAN of a compound of Pb, Bi or Po can be far wider than the real one, as it is in PbTe and Bi₂Te₃.", "With spin–orbit coupling a gap in r²SCAN is usually too narrow, so it needn't be nearer the real one than the gap without."], "values": {"net_doping_per_cm3": [1e+18, 1e+19, 1e+20, 1e+21], "seebeck_coefficient_microvolt_per_K": {"300 K": [-677, -479, -285, -119], "600 K": [-756, -558, -360, -166], "900 K": [-779, -581, -382, -181]}, "seebeck_coefficient_with_scattering_by_density_of_states_microvolt_per_K": {"300 K": [-612, -414, -222, -65], "600 K": [-702, -504, -307, -121], "900 K": [-741, -543, -345, -148]}, "conductivity_over_relaxation_time_1e18_per_ohm_m_s": {"300 K": [0.0065, 0.064, 0.64, 5.8], "600 K": [0.0052, 0.052, 0.52, 4.7], "900 K": [0.0041, 0.041, 0.4, 3.7]}, "fermi_level_above_the_conduction_band_bottom_eV": {"300 K": [-0.14, -0.08, -0.02, 0.07], "600 K": [-0.34, -0.22, -0.1, 0.04], "900 K": [-0.56, -0.38, -0.2, -0.01]}, "conductivity_mass_in_electron_masses": {"300 K": [4.4, 4.4, 4.4, 4.8], "600 K": [5.4, 5.4, 5.5, 6.0], "900 K": [6.9, 6.9, 7.0, 7.7]}, "seebeck_mass_in_electron_masses": {"300 K": [4.2, 4.2, 4.2, 4.4], "600 K": [3.8, 3.8, 3.8, 3.5], "900 K": [3.0, 3.0, 3.0, 2.7]}, "highest_power_factor_over_relaxation_time_1e10_W_per_m_K2_s": {"300 K": 8.3, "600 K": 13, "900 K": 12}, "doping_at_that_power_factor_per_cm3": {"300 K": 7e+20, "600 K": 8e+20, "900 K": 9e+20}, "seebeck_coefficient_at_that_power_factor_microvolt_per_K": {"300 K": -137, "600 K": -182, "900 K": -195}, "gap_of_these_bands_eV": 5.35}, "structure": {"cell": {"a": 8.983}, "sites": [["Rb", "8c", 0.25, 0.25, 0.25], ["Na", "4a", 0, 0, 0], ["Bi", "4b", 0.5, 0.5, 0.5], ["F", "24e", 0.2496, 0, 0]], "relaxed_in": "r²SCAN", "starting_structure": "a measured one from the Crystallography Open Database"}, "ground_state": {"method": "r²SCAN", "program": "dft", "energy_above_hull_meV_per_atom": 16, "magnetic_order": "none"}, "notes_on_the_results": {"notes": ["The bands are r²SCAN's, corrected by a fit to HSE06's own levels at 43 k-points. Near the edges the fit misses a point that is left out of it by about 1 meV, on average.", "The bands have a gap of 5.35 eV, against a gap of 4.46 eV in r²SCAN with spin–orbit coupling.", "Within 0.3 eV of their bottom, the conduction bands have minima at Γ (one valley)."]}, "run_times": {"this_property": ["r²SCAN+SOC single point with band energies, 2 runs (10 atoms, 4×4×4 k-mesh): 5 s (bands at 16 k-points) and 32 s (bands at 78 k-points) on 16 vCPUs.", "r²SCAN+SOC single point with band energies (10 atoms, 4×4×4 k-mesh, bands at 4 k-points): 16 s on 4 vCPUs (Intel Xeon Platinum 8375C).", "Gaussian-process model of a hybrid's correction to the bands, 3 runs: 2 s each on 4 vCPUs (AMD EPYC), summing to 6 s.", "HSE06+SOC single point with band energies, 2 runs (10 atoms, 3×3×3 k-mesh, light settings): 31 s (bands at 17 k-points) and 70 s (bands at 22 k-points) on 16 vCPUs (AMD EPYC).", "BoltzTraP2, band interpolation and Boltzmann transport (10 atoms, 2 bands, 54 irreducible k-points): 5 s on 4 vCPUs (AMD EPYC).", "BoltzTraP2, band interpolation and search for valleys (10 atoms, 2 bands, 54 irreducible k-points): 3 s on 4 vCPUs (AMD EPYC).", "Together these used 39 vCPU-minutes."]}}